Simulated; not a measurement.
{"formula": "C16H13Br2NO", "space_group": "P2_1/m", "property": "Bader charges", "method": {"name": "r²SCAN+rVV10, with Bader's analysis of the density", "program": "our DFT code", "known_error": "In our tests on over 100 crystals, our DFT code's and VASP's mean charges of an element differed by 0.01 e in the median, and by about 0.3 e at most, in perchlorates, where our DFT code's match a calculation with all the electrons."}, "notes": ["Sites are numbered by element in the order of the structure's list, and are given only where an element's atoms differ by 0.05 e or more.", "A Bader charge is not an oxidation state: in a salt it's usually smaller, and in an alloy it also counts how the atoms share the space.", "Our own script averages the atoms' charges, and gives any maximum of the density on a bond between two like atoms of a non-metal or metalloid to those atoms.", "The remaining notes are on the crystal's structure and ground state.", "In a crystal of molecules, the gap in r²SCAN+rVV10 was typically 35 to 45% narrower than by G₀W₀ in our tests."], "structure": {"cell": {"a": 8.54, "b": 6.772, "c": 12.288, "beta": 107.66}, "sites": [["C", "2e", 0.0155, 0.25, 0.3857], ["C", "2e", 0.1022, 0.25, 0.574], ["C", "2e", 0.1055, 0.25, 0.6878], ["C", "2e", 0.2027, 0.25, 0.4155], ["C", "2e", 0.247, 0.25, 0.5436], ["C", "2e", 0.2586, 0.25, 0.7709], ["C", "2e", 0.398, 0.25, 0.6259], ["C", "2e", 0.4029, 0.25, 0.7403], ["C", "2e", 0.6185, 0.25, 0.1477], ["C", "2e", 0.6719, 0.25, 0.0523], ["C", "2e", 0.7276, 0.25, 0.2589], ["C", "2e", 0.8396, 0.25, 0.0669], ["C", "2e", 0.8993, 0.25, 0.2721], ["C", "2e", 0.9522, 0.25, 0.1744], ["C", "4f", 0.2707, 0.0621, 0.3759], ["H", "2e", 0.0817, 0.25, 0.183], ["H", "2e", 0.2648, 0.25, 0.8605], ["H", "2e", 0.5108, 0.25, 0.6029], ["H", "2e", 0.5218, 0.25, 0.8048], ["H", "2e", 0.5832, 0.25, 0.9684], ["H", "2e", 0.7707, 0.25, 0.4181], ["H", "2e", 0.9929, 0.25, 0.7112], ["H", "4f", 0.2281, 0.0423, 0.2836], ["H", "4f", 0.2357, 0.5676, 0.4159], ["H", "4f", 0.4045, 0.0724, 0.4017], ["O", "2e", 0.6702, 0.25, 0.3477], ["N", "2e", 0.9646, 0.25, 0.4762], ["Br", "2e", 0.3891, 0.25, 0.1242], ["Br", "2e", 0.9132, 0.25, 0.9356]], "relaxed_in": "r²SCAN+rVV10", "starting_structure": "a measured one from the Crystallography Open Database"}, "values": {"mean_charges_e": {"C": 0.1, "H": 0.09, "O": -1.21, "N": -1.29, "Br": -0.08}, "charges_of_unlike_sites_e": {"C1": 0.62, "C2": 0.37, "C3": -0.02, "C4": 0.06, "C5": -0.04, "C6": -0.03, "C7": -0.01, "C8": -0.02, "C9": -0.08, "C10": 0.06, "C11": 0.71, "C12": -0.09, "C13": 0.02, "C14": 0.02, "C15": -0.02, "H1": 0.07, "H2": 0.06, "H3": 0.05, "H4": 0.04, "H5": 0.09, "H6": 0.63, "H7": 0.05, "H8": 0.02, "H9": 0.01, "H10": 0.04}, "mean_basin_volumes_Å3": {"C": 9.7, "H": 6.1, "O": 16.7, "N": 14.0, "Br": 36.5}}, "ground_state": {"method": "r²SCAN+rVV10", "program": "our DFT code", "energy_above_hull_meV_per_atom": 232, "magnetic_order": "none"}, "run_times": {"this_property": ["Our DFT code, r²SCAN+rVV10 single point with Bader charges (66 atoms, 72 k-points): 46 s on 16 vCPUs (Intel Xeon)."]}}